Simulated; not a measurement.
{"formula": "MgZn2", "space_group": "P6_3/mmc", "property": "surface energy and work function", "of": {"face": "(1 0 -1 0)", "termination": "half a plane of Zn, with 2 Zn at 0.75 Å and Mg2Zn at 1.49 Å beneath it as cut"}, "method": {"name": "r²SCAN on a slab", "program": "dft", "known_error": "In our r²SCAN tests, work functions were 0.2 eV too low on average and up to 0.7 (37 faces of 16 crystals), and five elements' mean surface energies within 21% of measurement; compounds' are untested."}, "notes": ["The surface stress is rough: in our test on one face of a metal, it went from 0.8 to 1.9 N/m with the mesh and the thickness.", "The cut leaves half of one plane on each side, and a face that ends in a whole plane can have very different values.", "The slab is bare and stoichiometric. A learned potential (PET-OMat) chose its cut and starting positions, from which r²SCAN relaxed it. A reconstruction may have been missed, and no other thickness was tried."], "values": {"surface_energy_J_per_m2": 1.07, "work_function_eV": 4.25, "tensile_surface_stress_averaged_over_directions_N_per_m": 1.9, "outer_atoms_move_out_from_slab_middle_A": {"Zn": -0.23}}, "structure": {"cell": {"a": 5.131, "c": 8.426}, "sites": [["Mg", "4f", "1/3", "2/3", 0.0625], ["Zn", "2a", 0, 0, 0], ["Zn", "6h", 0.8307, 0.6614, 0.25]], "relaxed_in": "r²SCAN", "starting_structure": "a calculated one from the Materials Project", "slab": {"atoms": 36, "thickness_A": 13.3, "surface_cell": {"a": 5.13, "b": 8.43, "gamma": 90.0}}}, "ground_state": {"method": "r²SCAN", "program": "dft", "energy_above_hull_meV_per_atom": 0, "magnetic_order": "none"}, "notes_on_the_results": {"notes": ["The cut breaks 32.4 Mg–Zn (3.01 Å), 23.1 Zn–Zn (2.59 to 2.61 Å) and 4.6 Mg–Mg (3.14 Å) bonds per nm², for the two new faces together.", "Another cut of this face gives 0.92 J/m²."]}, "run_times": {"this_property": ["The learned potential PET-OMat, first guess at the structure, which DFT may not use (12 atoms): 9 s on 4 vCPUs (AMD EPYC).", "The learned potential PET-OMat, screening and relaxations of candidate slabs, 3 runs (at most 112 atoms): from 36 s (1 face) to 4.2 min (12 faces) on 16 vCPUs, summing to 5.8 min.", "r²SCAN relaxation in a fixed cell, 8 runs (cell with vacuum, 4 steps): from 19 s (24 atoms, 64 k-points) to 2.4 min (72 atoms, 16 k-points) on 16 vCPUs (AMD EPYC), summing to 10 min.", "r²SCAN single point, 12 runs: from 21 s (24 atoms, 121 k-points, cell with vacuum) to 3.8 min (72 atoms, 36 k-points, cell with vacuum) on 16 vCPUs (AMD EPYC), summing to 16 min.", "r²SCAN single point (12 atoms, 968 k-points): 24 s on 4 vCPUs (AMD EPYC).", "Together these used 8.6 vCPU-hours.", "These runs were for 8 cuts of its faces together."]}}